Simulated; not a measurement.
{"formula": "K2SnBr6", "space_group": "P4/mnc", "property": "surface energy and band edges", "of": {"face": "(1 0 0)", "termination": "half a plane of Br, with half a plane of Br at 0.74 Å and K2SnBr2 at 2.18 Å beneath it as cut"}, "method": {"name": "r²SCAN+rVV10 on a slab, with HSE06 for the band edges that are marked so", "program": "dft", "known_error": "In our tests on ten faces, ionisation energies were on average 0.4 eV off in HSE06 and 0.8 in r²SCAN, and up to 1.1 and 1.7 too low (MgO), and seven faces' affinities 0.3 and 0.4 eV off on average, and up to 0.9 and 1.2; the surface energy is untested."}, "notes": ["The band edges are the crystal's own, and leave out the face's states in the gap.", "The cut isn't flat, but goes round some atoms.", "The cut breaks 15.2 K–Br (3.41 to 4.12 Å) bonds per nm², for the two new faces together.", "The slab is bare and stoichiometric. A learned potential (PET-OMat) chose its cut and starting positions, from which r²SCAN+rVV10 relaxed it, with its middle held. A reconstruction may have been missed.", "The values leave out spin–orbit coupling.", "The remaining notes are on the crystal's structure and ground state.", "The gap of a halide in r²SCAN+rVV10 is typically 25 to 35% too narrow, by our tests."], "structure": {"cell": {"a": 7.227, "c": 10.944}, "sites": [["K", "4d", 0, 0.5, 0.25], ["Sn", "2a", 0, 0, 0], ["Br", "4e", 0, 0, 0.2406], ["Br", "8h", 0.1988, 0.3016, 0]], "relaxed_in": "r²SCAN+rVV10", "starting_structure": "a calculated one from the Open Quantum Materials Database", "slab": {"atoms": 54, "thickness_A": 21.7, "surface_cell": {"a": 7.23, "b": 10.94, "gamma": 90.0}}}, "values": {"surface_energy_J_per_m2": 0.18, "ionisation_energy_eV": 7.15, "electron_affinity_eV": 5.19, "ionisation_energy_hse06_eV": 7.63, "electron_affinity_hse06_eV": 5.0, "gap_at_face_eV": 1.71, "filled_surface_states_above_valence_top_eV": 0.25, "tensile_surface_stress_averaged_over_directions_N_per_m": 0.0, "outer_atoms_move_out_from_slab_middle_A": {"Br": -0.11}}, "ground_state": {"method": "r²SCAN+rVV10", "program": "dft", "energy_above_hull_meV_per_atom": 0, "magnetic_order": "none"}, "run_times": {"this_property": ["The learned potential PET-OMat, first guess at the structure, which DFT may not use (18 atoms): 8 s on 4 vCPUs (AMD EPYC).", "The learned potential PET-OMat, screening and relaxations of candidate slabs, 3 runs (at most 128 atoms): from 75 s (1 face) to 6.7 min (12 faces) on 16 vCPUs, summing to 9.4 min.", "r²SCAN+rVV10 relaxation in a fixed cell, 6 runs (cell with vacuum): from 36 s (54 atoms, 6 k-points, 6 steps) to 82 s (90 atoms, 3 k-points, 6 steps) on 16 vCPUs (AMD EPYC), summing to 5.2 min.", "r²SCAN+rVV10 single point, 7 runs (cell with vacuum): from 15 s (36 atoms, 6 k-points) to 49 s (90 atoms, 3 k-points) on 16 vCPUs (AMD EPYC), summing to 3.2 min.", "r²SCAN+rVV10 single point, 5 runs: from 11 s (18 atoms, 21 k-points) to 43 s (36 atoms, 4 k-points, cell with vacuum) on 4 vCPUs (AMD EPYC), summing to 1.8 min.", "r²SCAN+rVV10 single point with band energies, 3 runs (cell with vacuum): from 38 s (54 atoms, 6 k-points, bands at 14 k-points) to 2.0 min (90 atoms, 3 k-points, bands at 10 k-points) on 16 vCPUs (AMD EPYC), summing to 3.6 min.", "r²SCAN+rVV10 single point with band energies, 2 runs (18 atoms, bands at 1 k-point): 11 s (18 k-points) and 14 s (32 k-points) on 4 vCPUs (AMD EPYC).", "HSE06 single point with band energies (18 atoms, 32 k-points, bands at 1 k-point): 39 s on 32 vCPUs (AMD EPYC).", "HSE06 single point, 3 runs (cell with vacuum): from 39 s (36 atoms, 2 k-points) to 79 s (36 atoms, 4 k-points) on 16 vCPUs (AMD EPYC), summing to 3.2 min.", "Together these used 7.1 vCPU-hours.", "These runs were for 3 cuts of its faces together."]}}